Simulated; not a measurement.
{"formula": "K4LiCe3Se8", "space_group": "R-3m", "property": "plasma frequency and Fermi velocity", "method": {"name": "r²SCAN+rVV10", "program": "The DFT code and BoltzTraP2 26.3.1", "known_error": "In our tests on 28 metals, its plasma frequencies missed the measured ones by 13% in the median and were mostly too high, most of all in the magnets Fe and FeSn, at 1.7 and 2.6 times the measured."}, "notes": ["BoltzTraP2 interpolated the bands from 146 irreducible k-points. The sums over the Fermi surface are at 300 K, without spin–orbit coupling. The plasma frequency is Drude's, unscreened. All electrons are taken to have one mean free path λ, which isn't calculated. Correlations that make electrons heavier are left out.", "These are the figures of the magnetic order that is given, and can change much with that order.", "Where Ce's 4f states lie at the Fermi level, their correlation can make the real velocity and plasma frequency far lower.", "The remaining notes are on the crystal's structure and ground state.", "r²SCAN leaves the 4f electron of trivalent Ce at the Fermi level, which can make an insulator a metal. A partly filled 4f shell has several states in r²SCAN, and a calculation can end in one that is up to 0.1 eV per atom above the lowest.", "r²SCAN+rVV10 can give a metal moments that are too large, or that the real one lacks, and can choose the wrong order."], "caution": "Some of these results are doubtful; see the notes after them.", "structure": {"cell": {"a": 8.518, "c": 22.465}, "sites": [["K", "3a", 0, 0, 0], ["K", "9e", 0.5, 0, 0], ["Li", "3b", 0, 0, 0.5], ["Ce", "9d", 0.5, 0, 0.5], ["Se", "6c", 0, 0, 0.2378], ["Se", "18h", 0.1633, 0.8367, 0.0984]], "relaxed_in": "r²SCAN+rVV10", "starting_structure": "a calculated one from the Alexandria database"}, "values": {"plasma_frequency_eV": 0.1, "rms_fermi_velocity_1e5_m_per_s": 0.09, "resistivity_times_mean_free_path_1e-16_ohm_m2": 495, "lowest_plasma_frequency_eV": 0.01, "highest_plasma_frequency_eV": 0.13, "resistivity_times_mean_free_path_along_best_axis_1e-16_ohm_m2": 333, "resistivity_times_mean_free_path_along_worst_axis_1e-16_ohm_m2": null, "spin_polarisation_of_current_percent": 100}, "ground_state": {"method": "r²SCAN+rVV10", "program": "dft", "energy_above_hull_meV_per_atom": 27, "magnetic_order": "ferromagnetic", "kind_of_order_is_decided_in_this_method": false}, "notes_on_the_results": {"notes": ["The plasma frequency is 0.13 eV in the ab plane and 0.01 along c, with a root mean square of 0.10.", "The resistivity times λ is 333 × 10⁻¹⁶ Ω m² in the ab plane and 17000 along c, with a harmonic mean of 495. A product of over 999 isn't given as a value, since it is only rough, and the k-mesh's noise can make it far too low.", "The mean plasma frequency is 0.10 eV for the majority spin and 0.00 eV for the minority spin, which add in squares. In these sums the two spins have 1.37 and 0.00 states per eV and atom. With one relaxation time, the current's spin polarisation is 100%, in favour of the majority spin.", "A plasma frequency under 0.2 eV may be mostly the k-mesh's noise.", "The remaining notes are on the crystal's structure and ground state.", "The magnetic order is undecided, since the lowest states are too close to rank with confidence.", "The ground state's Fermi level lies less than 0.1 eV above a gap of about 0.7 eV, with 1 electron between them for every 16 atoms, and less than 0.1 eV below a gap of about 0.4 eV, with 2 holes between them for every 16 atoms."]}, "run_times": {"this_property": ["r²SCAN+rVV10 single point with band energies, 5 runs (16 atoms, 8×8×8 k-mesh, spin-polarised): from 42 s (bands at 55 k-points) to 2.7 min (bands at 320 k-points) on 16 vCPUs, summing to 9.2 min.", "BoltzTraP2, band interpolation and Boltzmann transport, 3 runs (16 atoms, 6 bands): from 2 s (28 irreducible k-points) to 2 s (146 irreducible k-points) on 4 vCPUs (Intel Xeon), summing to 6 s.", "Together these used 2.5 vCPU-hours."]}}